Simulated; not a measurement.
{"formula": "Ag3PO4", "space_group": "Pmn2_1", "property": "lattice thermal conductivity", "of": {"temperature_K": 300}, "method": {"name": "the phonons' Boltzmann equation by relaxation times, with three-phonon and isotope scattering, and wave-like tunnelling between branches, on forces from r²SCAN", "program": "The DFT code and phono3py 4.13, with our own scripts for the force constants", "known_error": "In our tests near 300 K, some in PBEsol, crystals that were too anharmonic for this method or had imaginary modes came out at 0.3 to 4 times the measured value."}, "notes": ["The crystal is taken as perfectly ordered, and any mixing of its elements on one kind of site, as in a solid solution, would usually lower the conductivity, and greatly if their masses differ widely.", "An element's sites are numbered in the order in which the structure lists them.", "Wavevectors q are in the reciprocal axes of the conventional cell.", "The remaining notes are on the crystal's structure and ground state.", "r²SCAN puts Cu's and Ag's filled d levels too high, so such a compound's gap is typically 0.8 to 1.5 eV too narrow, and can close."], "caution": "Some of these results are doubtful; see the notes after them.", "structure": {"cell": {"a": 6.976, "b": 5.809, "c": 5.454}, "sites": [["Ag", "2a", 0, 0.1972, 0], ["Ag", "4b", 0.2304, 0.615, 0.0356], ["P", "2a", 0, 0.8699, 0.5082], ["O", "2a", 0, 0.1296, 0.5685], ["O", "2a", 0, 0.8379, 0.2267], ["O", "4b", 0.1802, 0.7562, 0.6219]], "relaxed_in": "r²SCAN", "starting_structure": "a calculated one from the Alexandria database"}, "values": {"conductivity_W_per_m_K": null}, "ground_state": {"method": "r²SCAN", "program": "dft", "energy_above_hull_meV_per_atom": 24, "magnetic_order": "none"}, "notes_on_the_results": {"notes": ["The conductivity isn't settled, since the fitted force constants give imaginary phonons, among them a long sound wave of 5i cm⁻¹ at q = (0, 0, 1/7) (in the Brillouin zone of Pmn2_1), moving the atoms mostly along a, with 77% of its kinetic energy on Ag (51% on Ag2 and 27% on Ag1) and 15% on O, which may be the fit's error or a real instability.", "With the imaginary modes simply left out, phono3py gives 0.62 W/(m K) at 300 K, as a mean over directions, with principal values from 0.52 to 0.72. That is by relaxation times and tunnelling, and without four-phonon scattering. It may be far off, and counts as no value. In our test in DFT, five real crystals with modes of up to 110i cm⁻¹ came out at 0.3 to 1.9 times their measured conductivities.", "A separate calculation of its harmonic spectrum, by frozen waves, found no imaginary mode at its own wavevectors.", "The remaining notes are on the crystal's structure and ground state.", "The crystal lies 24 meV per atom above another structure of this formula, one built by analogy with a form of Ag₃VO₄, in space group C2/c.", "Another structure of this formula, a measured one (COD 1007043) in space group P-43n, lies 12 meV per atom below the crystal."]}, "run_times": {"this_property": ["Drawing of randomly displaced supercells: 1 s on 4 vCPUs (AMD EPYC).", "r²SCAN single point, 82 runs: from 5 s (80 atoms, 4 k-points) to 75 s (80 atoms, 18 k-points) on 16 vCPUs, summing to 17 min.", "r²SCAN single point, 8 runs (48 atoms, 2×2×2 k-mesh): 27 to 36 s each on 4 vCPUs (Intel Xeon), summing to 4.4 min.", "r²SCAN DFPT permittivity and Born charges with their ground state (16 atoms, 96 k-points, further k-points of its own for the field's response): 64 s on 16 vCPUs (AMD EPYC).", "phono3py, harmonic phonons, after a fit of force constants to given forces (16 atoms, 441 q-points): 81 s on 16 vCPUs (AMD EPYC).", "phono3py, phonon Boltzmann transport by relaxation times with three-phonon scattering, after a fit of force constants to given forces (16 atoms, 441 q-points): 2.4 min on 16 vCPUs (AMD EPYC).", "Together these used 6.0 vCPU-hours."]}}